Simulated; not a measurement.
{"title": "Selective deposition: Mo(CO)₆ [hexacarbonylmolybdenum] on a layer of the inhibitor MeSO₃H [methanesulfonic acid] on bare Mo(110)", "layer": {"each_molecule_binds_by": "MeSO₃H → CH₃SO₃* + ½ H₂", "molecules_in_the_full_cell": 9, "molecules_per_nm2": 5.9, "note": "The layer is taken as given here, whether or not it would form and last at a process's temperature."}, "notation": "A star marks what is bound to the surface, and an inhibitor's group is written as its formula in square brackets.", "series": [{"series": "Selective deposition: Mo(CO)₆ [hexacarbonylmolybdenum] on a layer of MeSO₃H [methanesulfonic acid] on each surface", "what_changes": "the surface"}, {"series": "Selective deposition: each precursor on a layer of MeSO₃H [methanesulfonic acid] on bare Mo(110)", "what_changes": "the precursor"}, {"series": "Selective deposition: Mo(CO)₆ [hexacarbonylmolybdenum] on a layer of each inhibitor on bare Mo(110)", "what_changes": "the inhibitor"}], "method": {"slab": "The slab was cut from the bulk crystal, with 4 atomic layers. The lowest 2 are held at the bulk's places. Its pattern was then repeated in a wider cell. Learned potentials proposed the layer's packing. For this record DFT relaxed all but the 44 held atoms of the slab's 160 (Mo₈₈C₉H₂₇S₉O₂₇), in a periodic cell of 12.96 by 13.34 Å at 117° (1.54 nm²) that is 30 Å high. Those atoms and that height are the full layer's.", "dft": "Plane-wave PAW DFT, with a cutoff of 540 eV (around which the plane waves fade out), a 2×2 mesh of k-points shifted from Γ by 0.5 and 0.5 of a step, Gaussian smearing of 0.2 eV and a dipole correction. Each gas is one molecule in a box, at the same cutoff. Structures were converged on r²SCAN+rVV10's own forces, to 0.05 eV/Å, or at worst 0.1, unless a doubt says otherwise, by our optimiser, in which a learned potential only chooses the next point. Each energy is then a single point with a search for lower electronic states, magnetic ones included. The values in optB88-vdW and rev-vdW-DF2 are such single points on r²SCAN+rVV10's structures, and not those methods' own minima or saddles.", "search": "The structures were proposed by the potential PET-MAD (PET-MAD-S 1.6, learned from r²SCAN without spin), with D3(BJ) added. For binding, the whole precursor was dropped on the layer from up to 32 starts, and the lowest were briefly annealed with the layer. A reaction's own start counts as bound too, unless the potential's way in to it has a hump that would hinder it. A lower start behind such a hump is noted, or listed as a reaction if it binds by over 1.8 eV. Each search's energies count from the lowest, in DFT, of a few forms of the layer alone, among them any lower one that it had itself made. These reactions were searched, unless a note says otherwise: the sort that is fastest on the clean face and up to two others, at the roomiest places that the layer leaves, and the likeliest of a few sorts of attack on the inhibitor. For each, the precursor was lowered into the layer from up to 32 starts, held with its bonds half made, and annealed. The lowest structures were climbed to saddles, or scanned along those bonds. Where the top was low, the precursor was also drawn back out by stages, to look for a higher point on its way in. DFT then converged the best path's top and its products, but didn't follow the path between them. A saddle has a negative curvature in DFT along the reacting bonds, and may have soft unstable motions besides. Where none was reached, the top is a structure that springs held, without the springs' energy, which can lie above or below the true saddle. Where the way in has a top too, the values are for the one whose free energy at 500 K is estimated to be higher, and each rate takes whichever is higher by its own method and temperature. A second learned potential also annealed some of the best structures, and its structure is used where DFT found that clearly lower. A lower pose or path, or another reaction altogether, may exist.", "states": "All of these are r²SCAN+rVV10's, unless a key names another method. An atom's number is its place in the cell, and a bonded neighbour is any atom within about 1.3 times the sum of the covalent radii, which at a saddle can be a mere contact. Energies count from the surface before the step, with any arriving gas far away. The dipole is the whole cell's, and is positive where its positive end is on top. The room above a site is the mean distance to the inhibitors' nearest heavy atom from points 1.5, 3 and 4.5 Å above it, each counted up to 6 Å. Positions are those of the precursor and the atoms that hold it, with the vacuum along +z.", "rates": "Rates are by transition-state theory, from each named method's energies on r²SCAN+rVV10's structures, with a value for each temperature. The spread is the range of the methods' logarithms. rev-vdW-DF2 and optB88-vdW are close kin, so their agreement shows little. Gases are ideal, with their translation, rigid rotation, symmetry number and spin. Estimated vibrations come from a rule of ours, which turns a gas's rigid motions into soft vibrations and is fitted to calculated ones, so their prefactors are only typical ones. On 919 calculated states, most of them outside that fit, it misses the free energy's thermal part by 12% on average (about 13-fold in a rate at 280 °C), and by far more with bulky ligands, so it's shifted to match a like calculated state where there is one. For a bulky precursor that is bonded or reacting on an insulator's layer, that shift instead comes from fits of ours to how tightly its structure is held, made on about 4,000 calculated states. With each face left out in turn, they miss those states' thermal part by 5% on average (about threefold in a rate at 250 °C). They're less sure in the most crowded states, and at a top that is no saddle. On a conductor's layer the same fits are used, and are less sure, since they were made on insulators. They're corrected there by half of their mean miss on the clean face, for that precursor or else for others. Every site is taken to cover 0.2 nm², to match the calculated one, to ignore its neighbours and to trap each molecule that strikes it while it's empty. Desorption follows from that by detailed balance. “At once” marks a constant over kT/h, about 10¹³ s⁻¹, where this theory fails and no spread is given. A reaction's rate is how fast an unreacted site is converted for good, if that were its only reaction. A product can fall back until its by-product leaves, or until a further step uses it up, which is assumed to take a second. Only the time that a site spends unreacted is counted, so a rate can exceed that step's. The rate includes the wait for a molecule, so it can't exceed the collisions, and methods that all reach that limit may still differ on the barrier. Tunnelling, other conformers and a weakly bound molecule's free gliding are left out, so the spread isn't the whole error. These are single steps on an ideal face, and not rates of growth."}, "known_errors": ["This method's transition states missed our check against measurements: r²SCAN+rVV10 put 18 of 19, mostly of small molecules on silicon and metals, lower against the gas than experiments do, and was off by 0.38 eV on average (76% of their mean size, or 3.7 decades in a rate at 250 °C), and rev-vdW-DF2 by 0.30 eV (59%). A second check judged r²SCAN+rVV10's mean errors by pass marks that we fixed beforehand. Its measurements are mostly of small molecules, and its desorptions mostly of weakly bound ones, near 200 K. The 55 free-energy barriers to desorption from metals were 22% off, mostly too high, which passes, but is no better than guessing one value for all (rev-vdW-DF2 was 30% off, mostly too low, and misses). Without Au and Ag r²SCAN+rVV10's error is 32%, which would miss. The 31 on bare oxides and graphite were 18% off, which passes (rev-vdW-DF2 was 29% off, and misses). The 20 prefactors of desorption were 1.5 decades off, mostly too high, which only just passes, but is no better than guessing one value for all. The 16 free-energy barriers to a first reaction on metals were 26% off, mostly too low, which misses (rev-vdW-DF2 was 26% off, mostly too low, and misses). The 14 free-energy barriers to a layer's decomposition on metals were 51% off, mostly too high, which misses, and is no better than guessing one value for all (rev-vdW-DF2 was 50% off, and misses). The worst was four times too high, in a perfect layer that left its fragments no free site, and 3 more layers gave no value. The 10 chances that a precursor reacts at a collision were 4.2 decades off, too high in 8, which misses, and is no better than guessing one value for all (rev-vdW-DF2 was 4.0 decades off, too high in 8, and misses). About half of those references are our estimates from the dose that saturates a face, whereas the calculation is for its best site. The 12 chances that H₂ or CH₄ reacts at a collision with a metal were 1.6 decades off, too high in 12, which passes (rev-vdW-DF2 was 1.0 decades off, too high in 10, and passes). The 43 full layers' densities were 27% off, which misses. On metals the outcome was right for 42 of 43 molecules that react on heating, and 18 of 27 that leave whole, which misses. Another 5 of its slowest cases hadn't ended. No rate was checked for a precursor of Mo, Ru or Hf, on a native oxide, or for any precursor on a layer.", "The layer is one packing in a small periodic cell, on an ideal slab, and a missing molecule repeats in every cell. A real layer has a range of gaps, and boundaries and dirt, and can spread aside to make room. A co-reactant can also change it, as by hydrolysing a silane's remaining ligands. So these numbers don't say whether a real film grows. No barrier in a layer has been checked against a measurement.", "Forty cases on layers were searched again, from another seed and with twice the effort. In r²SCAN+rVV10, 76 bound states moved by 0.06 eV on average (5% of the binding), and three were lower by 0.2 to 0.9 eV. 126 reactions' tops moved by 0.15 eV (13% of their mean distance from the gas's level): 12 were lower by 0.2 to 1.3 eV, and 14 higher by 0.2 to 1.0. So the fastest rate at 250 °C moved over a hundredfold on 17 of 75 faces. Both searches share their potentials and their rules for sites, and can miss the same path.", "Outside the rates, energies are electronic ones, extrapolated to no smearing, with no zero-point, thermal or entropy terms and no spin–orbit coupling. They hold for this slab and coverage, and the slab's size wasn't varied for this case.", "These are calculated steps on ideal slabs, and no forecast of whether or where a film grows, even where the methods agree. A rule that we built on such steps called 22 of 50 published cases of selective deposition rightly (44%), where always saying “no selectivity” gets 25."], "on_the_full_layer": {"the_layer_alone": {"room_above_the_roomiest_site_Å": 1.7, "work_function_eV": 3.28, "dipole_e_Å": 1.31}, "binding": {"value": {"quantity": "adsorption energy of the whole precursor, which is negative where it binds", "eV": {"r²SCAN+rVV10": -0.49, "optB88-vdW": -0.58, "rev-vdW-DF2": -0.39}, "agreement": "The slab's 3 methods with dispersion agree on the sign, and span 0.19 eV, or 39% of r²SCAN+rVV10's value."}, "held_by": "no bond or hydrogen bond, going by distances", "shortest_distances_Å": {"its O to an inhibitor's H": 2.58}, "height_of_its_Mo_above_the_undisturbed_layer's_highest_heavy_atom_Å": 4.0, "bader_charge_of_the_bound_molecule_e": -0.02}, "reactions": [{"sort": "scission of its Mo–CO bond", "equation": "Mo(CO)₆ → Mo(CO)₅* + CO*"}, {"sort": "an attack at a lone pair of the inhibitor's O", "equation": "[CH₃O₃S]* + Mo(CO)₆ → [CH₃O₃S]Mo(CO)₅* + CO", "outcome": "DFT converged a saddle, which in the learned potential leads from the whole precursor to the products. On the way in between the inhibitors, the potential found no hump that lay above both its own top of the reaction and a level 1.1 eV under the gas.", "values": [{"quantity": "energy of the saddle, from the layer and the gas apart", "eV": {"r²SCAN+rVV10": 0.94, "optB88-vdW": 0.81, "rev-vdW-DF2": 1.07}, "agreement": "The slab's 3 methods with dispersion agree on the sign, and span 0.26 eV, or 28% of r²SCAN+rVV10's value."}, {"quantity": "barrier, from the bound precursor to the saddle", "eV": {"r²SCAN+rVV10": 1.43, "optB88-vdW": 1.39, "rev-vdW-DF2": 1.46}, "agreement": "The slab's 3 methods with dispersion span 0.07 eV, or 5% of r²SCAN+rVV10's value."}, {"quantity": "reaction energy with all the products on the surface, from the layer and the gas apart", "eV": {"r²SCAN+rVV10": 0.17, "optB88-vdW": 0.04, "rev-vdW-DF2": 0.32}, "agreement": "The slab's 3 methods with dispersion agree on the sign, and span 0.28 eV, or 165% of r²SCAN+rVV10's value."}, {"quantity": "reaction energy with its last product in the gas, from the layer and the gas apart", "eV": {"r²SCAN+rVV10": 0.32, "optB88-vdW": 0.24, "rev-vdW-DF2": 0.47}, "agreement": "The slab's 3 methods with dispersion agree on the sign, and span 0.23 eV, or 72% of r²SCAN+rVV10's value."}], "states": [{"state": "the reaction's top", "energy_eV": 0.94, "lengths_Å": {"Mo161–O99": 2.95, "Mo161–C162": 3.0}, "height_of_its_Mo_above_the_undisturbed_layer's_highest_heavy_atom_Å": 3.0, "bonded_neighbours_Å": {"O99": "S98 1.47", "Mo161": "C172 1.93, C168 2.03, C164 2.04, C166 2.05, C170 2.06", "C162": "O163 1.13"}, "bader_charges_e": {"O99": -1.41, "Mo161": 1.44, "C162": 1.17}, "work_function_eV": 4.2, "dipole_e_Å": 0.53}, {"state": "the products on the surface", "energy_eV": 0.17, "lengths_Å": {"Mo161–O99": 2.34, "Mo161–C162": 4.8}, "height_of_its_Mo_above_the_undisturbed_layer's_highest_heavy_atom_Å": 2.4, "bonded_neighbours_Å": {"O99": "S98 1.49, Mo161 2.34", "Mo161": "C172 1.96, C170 2.03, C168 2.03, C164 2.05, C166 2.06, O99 2.34", "C162": "O163 1.12"}, "bader_charges_e": {"O99": -1.41, "Mo161": 1.48, "C162": 1.2}, "work_function_eV": 4.34, "dipole_e_Å": 0.41}, {"state": "the surface without what leaves", "energy_eV": 0.32, "lengths_Å": {"Mo161–O99": 2.34}, "height_of_its_Mo_above_the_undisturbed_layer's_highest_heavy_atom_Å": 2.4, "bonded_neighbours_Å": {"O99": "S98 1.49, Mo161 2.34", "Mo161": "C172 1.96, C170 2.03, C168 2.03, C164 2.05, C166 2.06, O99 2.34"}, "bader_charges_e": {"O99": -1.41, "Mo161": 1.48}, "work_function_eV": 4.4, "dipole_e_Å": 0.35}], "positions_Å": {"the reaction's top": "S98 -1.95 7.29 16.36; O99 -2.35 8.50 17.09; Mo161 -2.17 8.75 20.03; C162 -3.57 6.30 19.02; O163 -3.79 5.22 19.29; C164 -0.18 8.84 19.57; O165 0.94 8.94 19.39; C166 -1.79 6.99 21.02; O167 -1.51 6.12 21.70; C168 -2.32 10.71 19.51; O169 -2.31 11.86 19.44; C170 -4.16 8.77 20.53; O171 -5.27 8.82 20.82; C172 -1.75 9.51 21.75; O173 -1.50 9.97 22.78"}}], "rates": {"celsius": [150, 250, 350], "gas_pressure_Pa": 10, "log10_collisions_with_a_site_per_second": [4.2, 4.2, 4.1], "the_whole_molecule": {"vibrations": "estimated", "entropy_of_adsorption_J_per_mol_K_at_250_C_and_1_bar": -162, "desorption": {"log10_prefactor_per_second_at_250_C": 16.4, "arrhenius_activation_energy_eV_at_250_C": {"r²SCAN+rVV10": 0.38, "optB88-vdW": 0.47}, "log10_rate_constant_per_second": {"r²SCAN+rVV10": [11.9, 12.8, "at once"], "rev-vdW-DF2": ["at once", "at once", "at once"], "optB88-vdW": [10.8, 11.9, 12.6]}}, "log10_share_of_sites_taken_if_it_did_not_react": {"r²SCAN+rVV10": [-7.7, -8.6, -9.2], "rev-vdW-DF2": [-8.9, -9.6, -10.0], "optB88-vdW": [-6.6, -7.7, -8.5], "spread": [2.3, 1.9, 1.5]}}, "reactions": [{"equation": "Mo(CO)₆ → Mo(CO)₅* + CO*"}, {"equation": "[CH₃O₃S]* + Mo(CO)₆ → [CH₃O₃S]Mo(CO)₅* + CO, where the inhibitor's group is in square brackets", "vibrations": "estimated", "over_its_transition_state_from_the_bound_molecule": {"log10_prefactor_per_second_at_250_C": 12.0, "arrhenius_activation_energy_eV_at_250_C": {"r²SCAN+rVV10": 1.33, "rev-vdW-DF2": 1.36, "optB88-vdW": 1.29}, "log10_rate_constant_per_second": {"r²SCAN+rVV10": [-3.9, -0.9, 1.2], "rev-vdW-DF2": [-4.3, -1.2, 0.9], "optB88-vdW": [-3.4, -0.5, 1.5], "spread": [0.9, 0.7, 0.6]}}, "log10_reverse_rate_constant_per_second": {"r²SCAN+rVV10": [3.2, 4.9, 6.1], "rev-vdW-DF2": [3.4, 5.1, 6.3], "optB88-vdW": [3.2, 4.9, 6.1], "spread": [0.2, 0.2, 0.2]}, "desorption_of_its_by_product": "at once", "log10_chance_that_a_colliding_molecule_reacts_before_it_leaves": {"r²SCAN+rVV10": [-15.7, -13.6, -12.1], "rev-vdW-DF2": [-17.3, -14.9, -13.2], "optB88-vdW": [-14.2, -12.4, -11.1], "spread": [3.1, 2.5, 2.1]}, "log10_rate_per_site_per_second_if_it_were_the_only_reaction": {"r²SCAN+rVV10": [-11.5, -9.5, -8.0], "rev-vdW-DF2": [-13.2, -10.8, -9.1], "optB88-vdW": [-10.0, -8.2, -6.9], "spread": [3.2, 2.6, 2.2]}}]}}, "on_the_layer_with_one_molecule_missing": {"the_layer_alone": {"room_above_the_roomiest_site_Å": 1.9, "work_function_eV": 2.15, "dipole_e_Å": 2.27}, "binding": {"value": {"quantity": "adsorption energy of the whole precursor, which is negative where it binds", "eV": {"r²SCAN+rVV10": -0.46, "optB88-vdW": -0.6, "rev-vdW-DF2": -0.39}, "agreement": "The slab's 3 methods with dispersion agree on the sign, and span 0.21 eV, or 46% of r²SCAN+rVV10's value."}, "held_by": "no bond or hydrogen bond, going by distances", "shortest_distances_Å": {"its O to an inhibitor's H": 2.54}, "height_of_its_Mo_above_the_undisturbed_layer's_highest_heavy_atom_Å": 3.3, "bader_charge_of_the_bound_molecule_e": -0.21, "notes_on_the_results": {"doubts": ["The search met a form of the layer that lies 0.31 eV below the one that it was given, and its energies count from that."]}}, "reactions": [{"sort": "scission of its Mo–CO bond", "equation": "Mo(CO)₆ → Mo(CO)₅* + CO*"}, {"sort": "an attack at a lone pair of the inhibitor's O", "equation": "[CH₃O₃S]* + Mo(CO)₆ → [CH₃O₃S]Mo(CO)₅* + CO", "outcome": "DFT converged a saddle, which in the learned potential leads from the whole precursor to the products. On the way in between the inhibitors, the potential found no hump that lay above both its own top of the reaction and a level 1.1 eV under the gas.", "values": [{"quantity": "energy of the saddle, from the layer and the gas apart", "eV": {"r²SCAN+rVV10": 0.71, "optB88-vdW": 0.55, "rev-vdW-DF2": 0.83}, "agreement": "The slab's 3 methods with dispersion agree on the sign, and span 0.28 eV, or 39% of r²SCAN+rVV10's value."}, {"quantity": "barrier, from the bound precursor to the saddle", "eV": {"r²SCAN+rVV10": 1.18, "optB88-vdW": 1.15, "rev-vdW-DF2": 1.22}, "agreement": "The slab's 3 methods with dispersion span 0.07 eV, or 6% of r²SCAN+rVV10's value."}, {"quantity": "reaction energy with all the products on the surface, from the layer and the gas apart", "eV": {"r²SCAN+rVV10": 0.28, "optB88-vdW": 0.15, "rev-vdW-DF2": 0.42}, "agreement": "The slab's 3 methods with dispersion agree on the sign, and span 0.27 eV, or 96% of r²SCAN+rVV10's value."}, {"quantity": "reaction energy with its last product in the gas, from the layer and the gas apart", "eV": {"r²SCAN+rVV10": 0.43, "optB88-vdW": 0.35, "rev-vdW-DF2": 0.56}, "agreement": "The slab's 3 methods with dispersion agree on the sign, and span 0.21 eV, or 49% of r²SCAN+rVV10's value."}], "states": [{"state": "the reaction's top", "energy_eV": 0.71, "lengths_Å": {"Mo153–O91": 3.02, "Mo153–C154": 3.23}, "height_of_its_Mo_above_the_undisturbed_layer's_highest_heavy_atom_Å": 2.7, "bonded_neighbours_Å": {"O91": "S90 1.45", "Mo153": "C158 1.93, C162 2.03, C164 2.04, C160 2.04, C156 2.04", "C154": "O155 1.13"}, "bader_charges_e": {"O91": -1.39, "Mo153": 1.41, "C154": 1.15}, "work_function_eV": 3.78, "dipole_e_Å": 0.88}, {"state": "the products on the surface", "energy_eV": 0.28, "lengths_Å": {"Mo153–O91": 2.35, "Mo153–C154": 7.36}, "height_of_its_Mo_above_the_undisturbed_layer's_highest_heavy_atom_Å": 2.2, "bonded_neighbours_Å": {"O91": "S90 1.47, Mo153 2.35", "Mo153": "C158 1.95, C160 2.03, C156 2.04, C164 2.04, C162 2.04, O91 2.35", "C154": "O155 1.13"}, "bader_charges_e": {"O91": -1.41, "Mo153": 1.49, "C154": 1.21}, "work_function_eV": 3.39, "dipole_e_Å": 1.22}, {"state": "the surface without what leaves", "energy_eV": 0.43, "lengths_Å": {"Mo153–O91": 2.35}, "height_of_its_Mo_above_the_undisturbed_layer's_highest_heavy_atom_Å": 2.2, "bonded_neighbours_Å": {"O91": "S90 1.48, Mo153 2.35", "Mo153": "C158 1.95, C160 2.03, C156 2.04, C164 2.04, C162 2.04, O91 2.35"}, "bader_charges_e": {"O91": -1.41, "Mo153": 1.49}, "work_function_eV": 3.38, "dipole_e_Å": 1.22}], "positions_Å": {"the reaction's top": "S90 -1.91 6.25 15.76; O91 -3.00 6.28 16.71; Mo153 -3.26 6.05 19.70; C154 -2.81 8.79 18.05; O155 -1.76 9.20 18.12; C156 -3.95 7.82 20.48; O157 -4.34 8.79 20.94; C158 -3.21 5.29 21.48; O159 -3.17 4.83 22.54; C160 -1.34 6.68 19.97; O161 -0.26 7.01 20.15; C162 -2.56 4.34 18.87; O163 -2.11 3.38 18.42; C164 -5.21 5.45 19.60; O165 -6.31 5.12 19.64"}, "notes_on_the_results": {"doubts": ["The search met a form of the layer that lies 0.31 eV below the one that it was given, and its energies count from that."]}}], "rates": {"celsius": [150, 250, 350], "gas_pressure_Pa": 10, "log10_collisions_with_a_site_per_second": [4.2, 4.2, 4.1], "the_whole_molecule": {"vibrations": "estimated", "entropy_of_adsorption_J_per_mol_K_at_250_C_and_1_bar": -162, "desorption": {"log10_prefactor_per_second_at_250_C": 16.4, "arrhenius_activation_energy_eV_at_250_C": {"r²SCAN+rVV10": 0.35, "optB88-vdW": 0.49}, "log10_rate_constant_per_second": {"r²SCAN+rVV10": [12.2, 13.0, "at once"], "rev-vdW-DF2": ["at once", "at once", "at once"], "optB88-vdW": [10.6, 11.7, 12.5]}}, "log10_share_of_sites_taken_if_it_did_not_react": {"r²SCAN+rVV10": [-8.0, -8.9, -9.4], "rev-vdW-DF2": [-8.9, -9.6, -10.1], "optB88-vdW": [-6.4, -7.6, -8.3], "spread": [2.5, 2.0, 1.8]}}, "reactions": [{"equation": "Mo(CO)₆ → Mo(CO)₅* + CO*"}, {"equation": "[CH₃O₃S]* + Mo(CO)₆ → [CH₃O₃S]Mo(CO)₅* + CO, where the inhibitor's group is in square brackets", "vibrations": "estimated", "over_its_transition_state_from_the_bound_molecule": {"log10_prefactor_per_second_at_250_C": 12.0, "arrhenius_activation_energy_eV_at_250_C": {"r²SCAN+rVV10": 1.08, "rev-vdW-DF2": 1.12, "optB88-vdW": 1.05}, "log10_rate_constant_per_second": {"r²SCAN+rVV10": [-0.8, 1.7, 3.4], "rev-vdW-DF2": [-1.3, 1.2, 3.0], "optB88-vdW": [-0.5, 1.9, 3.6], "spread": [0.8, 0.7, 0.6]}}, "log10_reverse_rate_constant_per_second": {"r²SCAN+rVV10": [7.3, 8.2, 8.9], "rev-vdW-DF2": [7.5, 8.4, 9.0], "optB88-vdW": [7.7, 8.6, 9.2], "spread": [0.4, 0.4, 0.3]}, "desorption_of_its_by_product": "at once", "log10_chance_that_a_colliding_molecule_reacts_before_it_leaves": {"r²SCAN+rVV10": [-13.0, -11.4, -10.2], "rev-vdW-DF2": [-14.4, -12.5, -11.2], "optB88-vdW": [-11.0, -9.8, -8.9], "spread": [3.4, 2.7, 2.3]}, "log10_rate_per_site_per_second_if_it_were_the_only_reaction": {"r²SCAN+rVV10": [-8.8, -7.2, -6.1], "rev-vdW-DF2": [-10.2, -8.4, -7.1], "optB88-vdW": [-6.8, -5.6, -4.8], "spread": [3.4, 2.8, 2.3]}}]}}, "run_times": ["annealing of the layer with the learned potential PET-MAD and D3(BJ), 2 runs (152 to 160 atoms): 535 to 620 s each on 16 vCPUs (AMD EPYC).", "search for the precursor's poses on the layer with the learned potential PET-MAD and D3(BJ), 2 runs (165 to 173 atoms): 609 to 1,289 s each on 16 vCPUs (AMD EPYC, Intel Xeon).", "search for the precursor's reaction in the layer with the learned potential PET-MAD and D3(BJ), 4 runs (165 to 173 atoms): 1,896 to 2,565 s each on 16 vCPUs (AMD EPYC, Intel Xeon).", "r²SCAN+rVV10 relaxation of a molecule in the DFT code, with the learned potential PET-MAD choosing the steps, 2 runs (2 to 13 atoms): 14 to 85 s each on 8 vCPUs (AMD EPYC).", "r²SCAN+rVV10 single point of a molecule in the DFT code, with a search for lower electronic states, 2 runs (2 to 13 atoms): 18 to 46 s each on 8 vCPUs (AMD EPYC).", "r²SCAN+rVV10 relaxation, with the learned potential PET-MAD choosing the steps, 16 runs (152 to 173 atoms): 86 to 1,752 s each on 16 vCPUs (AMD EPYC, Intel Xeon).", "anneals by molecular dynamics, and relaxations with a learned potential, and not DFT, 6 runs (165 to 173 atoms): 63 to 209 s each on one shared H100.", "r²SCAN+rVV10 single point, with a search for lower electronic states, 13 runs (152 to 173 atoms): 1,366 to 6,659 s each on 16 vCPUs (AMD EPYC, Intel Xeon).", "r²SCAN+rVV10 held relaxation, with the learned potential PET-MAD choosing the steps (173 atoms): 408 s on 16 vCPUs (AMD EPYC).", "r²SCAN+rVV10 search for a saddle in the DFT code, with the learned potential PET-MAD choosing the steps, 6 runs (165 to 173 atoms): 571 to 3,353 s each on 16 vCPUs (AMD EPYC, Intel Xeon).", "rev-vdW-DF2 single point, with a search for lower electronic states, 12 runs (152 to 173 atoms): 657 to 2,792 s each on 16 vCPUs (AMD EPYC, Intel Xeon).", "optB88-vdW single point, with a search for lower electronic states, 13 runs (152 to 173 atoms): 731 to 2,542 s each on 16 vCPUs (AMD EPYC, Intel Xeon).", "rev-vdW-DF2 single point of a molecule in the DFT code, with a search for lower electronic states, 2 runs (2 to 13 atoms): 12 to 25 s each on 8 vCPUs (AMD EPYC).", "optB88-vdW single point of a molecule in the DFT code, with a search for lower electronic states, 2 runs (2 to 13 atoms): 10 to 25 s each on 8 vCPUs (AMD EPYC).", "a run of the DFT code that needed more memory (165 atoms): 1,883 s on 16 vCPUs (Intel Xeon).", "rev-vdW-DF2 single point, with a search for lower electronic states (165 atoms): 781 s on 32 vCPUs (AMD EPYC)."]}